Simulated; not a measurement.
{"series": "SiH3Cl* → SiH2Cl* + H*, on the clean faces of conductors", "what_changes": "the face", "about": "These values are gathered from the members' own records, and the series may have further members that aren't given here. A pair of members is compared in the methods that have both. The methods disagree on it if two put it in opposite orders, each by more than any stated margin, and it's otherwise too close to tell if one is within that margin. Signs are counted likewise. A percentage is null where the mean size is within the margin. Agreement between methods doesn't show that they're right.", "quantities": [{"quantity": "the reaction's energy, in eV", "methods_and_checks": ["Plane-wave PAW DFT. rev-vdW-DF2 made the structures and vibrations, from starts that learned potentials proposed, and r²SCAN+rVV10, optB88-vdW and RPBE are single points on those structures. optB88-vdW is close kin to rev-vdW-DF2, so their agreement shows little, and RPBE has no dispersion, so it binds large fragments too weakly. A star marks what is adsorbed. Each fragment is alone in its cell on a clean face, where a film that grows is crowded and rough. Energies are electronic, with no zero-point energy unless they say so. Against 9 binding energies of H, O and small molecules on Ru, Rh and Ir, derived from measurements, the mean absolute error was 0.33 eV (29% of the mean size) in rev-vdW-DF2, 0.49 (43%) in r²SCAN+rVV10, 0.33 (29%) in optB88-vdW and 0.29 (25%) in RPBE. In rev-vdW-DF2, all of them were too strong. RPBE's error is mostly that of NH₃ and two alkanes, which it binds too weakly or not at all. In rev-vdW-DF2, 7 differences between them of over 0.2 eV (0.61 on average) were 25% off, and 100% had the right sign. So rev-vdW-DF2 missed our pass mark (0.2 eV and 25%, with differences under 50% off and 85% right in sign). Trends between faces are barely tested. No measured case had a halogen, a precursor or a large ligand, or was on Mo or a compound."], "members": [{"member": "C49-TiSi₂(021)", "note": "SiH3Cl* is taken as it lands from the gas, with no full bond from its Si to the slab. A form with one may be much lower, and may be the one in which it lands on another face.", "rev-vdW-DF2": -0.99, "r²SCAN+rVV10": -1.17, "optB88-vdW": -0.94, "RPBE": -0.86}, {"member": "C54-TiSi₂(111)", "note": "SiH3Cl* is taken as it lands from the gas, with no full bond from its Si to the slab. A form with one may be much lower, and may be the one in which it lands on another face. SiH3Cl* has a pose 0.24 eV lower in rev-vdW-DF2 that counts as broken, though its Si–H distance is only 1.93 Å, so its energy depends on where a bond is taken to end.", "rev-vdW-DF2": -0.57, "r²SCAN+rVV10": -0.57, "optB88-vdW": -0.45, "RPBE": -0.27}, {"member": "C54-TiSi₂(131)", "rev-vdW-DF2": -0.27, "r²SCAN+rVV10": -0.38, "optB88-vdW": -0.2, "RPBE": -0.37}, {"member": "CoSi(100)", "rev-vdW-DF2": -0.18, "optB88-vdW": -0.03, "RPBE": -0.08}, {"member": "CoSi₂(110)", "note": "SiH3Cl* is taken as it lands from the gas, with no full bond from its Si to the slab. A form with one may be much lower, and may be the one in which it lands on another face.", "rev-vdW-DF2": -0.92, "r²SCAN+rVV10": -1.23, "optB88-vdW": -0.77, "RPBE": -0.81}, {"member": "CoSi₂(111)", "note": "SiH3Cl* is taken as it lands from the gas, with no full bond from its Si to the slab. A form with one may be much lower, and may be the one in which it lands on another face.", "rev-vdW-DF2": -1.05, "r²SCAN+rVV10": -1.31, "optB88-vdW": -0.88, "RPBE": -0.82}, {"member": "CsCl-type RuSi(110)", "rev-vdW-DF2": -0.01, "r²SCAN+rVV10": 0.03, "optB88-vdW": -0.04, "RPBE": 0.01}, {"member": "Cu(111)", "rev-vdW-DF2": -0.43, "r²SCAN+rVV10": -0.47, "optB88-vdW": -0.44, "RPBE": -0.45}, {"member": "HfSi(210)", "rev-vdW-DF2": 0.01, "r²SCAN+rVV10": 0.07, "optB88-vdW": 0.0, "RPBE": 0.05}, {"member": "IrSi(011)", "note": "SiH3Cl* is taken as it lands from the gas, with no full bond from its Si to the slab. A form with one may be much lower, and may be the one in which it lands on another face.", "rev-vdW-DF2": -1.65, "r²SCAN+rVV10": -1.98, "optB88-vdW": -1.39, "RPBE": -1.4}, {"member": "MnP-type RhSi(011)", "rev-vdW-DF2": -1.09, "r²SCAN+rVV10": -1.2, "optB88-vdW": -1.06, "RPBE": -0.97}, {"member": "Mo(110)", "rev-vdW-DF2": -0.4, "r²SCAN+rVV10": -0.43, "RPBE": -0.41}, {"member": "Mo(111)", "rev-vdW-DF2": -1.52, "r²SCAN+rVV10": -1.76, "optB88-vdW": -1.37, "RPBE": -1.49}, {"member": "Mo₃Si(110)", "r²SCAN+rVV10": 0.32, "optB88-vdW": 0.27, "RPBE": 0.29}, {"member": "Mo₅Si₃(110)", "rev-vdW-DF2": -0.74, "r²SCAN+rVV10": -0.75, "optB88-vdW": -0.78, "RPBE": -0.73}, {"member": "NbSi₂(10-12)", "rev-vdW-DF2": -0.48, "r²SCAN+rVV10": -0.57, "RPBE": -0.44}, {"member": "NiSi(010)", "rev-vdW-DF2": -0.53, "r²SCAN+rVV10": -0.64, "optB88-vdW": -0.57, "RPBE": -0.55}, {"member": "NiSi(111)", "note": "SiH3Cl* is taken as it lands from the gas, with no full bond from its Si to the slab. A form with one may be much lower, and may be the one in which it lands on another face.", "rev-vdW-DF2": -1.26, "r²SCAN+rVV10": -1.47, "optB88-vdW": -1.24, "RPBE": -1.21}, {"member": "NiSi₂(111)", "note": "SiH3Cl* is taken as it lands from the gas, with no full bond from its Si to the slab. A form with one may be much lower, and may be the one in which it lands on another face.", "rev-vdW-DF2": -0.75, "r²SCAN+rVV10": -0.97, "optB88-vdW": -0.73, "RPBE": -0.64}, {"member": "PtSi(011)", "note": "SiH3Cl* is taken as it lands from the gas, with no full bond from its Si to the slab. A form with one may be much lower, and may be the one in which it lands on another face.", "rev-vdW-DF2": -1.31, "r²SCAN+rVV10": -1.59, "optB88-vdW": -1.24, "RPBE": -1.35}, {"member": "ScSi(010)", "rev-vdW-DF2": -0.59, "r²SCAN+rVV10": -0.54, "optB88-vdW": -0.71, "RPBE": -0.47}, {"member": "TaSi₂(10-12)", "rev-vdW-DF2": -0.41, "r²SCAN+rVV10": -0.5, "optB88-vdW": -0.32, "RPBE": -0.33}, {"member": "TiSi(210)", "rev-vdW-DF2": 0.0, "r²SCAN+rVV10": 0.03, "optB88-vdW": -0.01, "RPBE": 0.03}, {"member": "Ti₅Si₃(0001)", "note": "SiH3Cl* has no spin in r²SCAN+rVV10, which would make the slab a stronger magnet. Its energy includes rev-vdW-DF2's change with spin less the clean slab's, of -0.01 eV. SiH3Cl* had the program's warning on its electronic state: unconfirmed state. H* has no spin in r²SCAN+rVV10, which would make the slab a stronger magnet. Its energy includes rev-vdW-DF2's change with spin less the clean slab's, of -0.03 eV. H* had the program's warning on its electronic state: changed order, unconfirmed state. SiH2Cl* has no spin in r²SCAN+rVV10, which would make the slab a stronger magnet. Its energy includes rev-vdW-DF2's change with spin less the clean slab's, of -0.01 eV. SiH2Cl* had the program's warning on its electronic state: unconfirmed state.", "rev-vdW-DF2": -1.08, "r²SCAN+rVV10": -1.15, "optB88-vdW": -1.05, "RPBE": -0.99}, {"member": "W(110)", "rev-vdW-DF2": -0.38, "r²SCAN+rVV10": -0.43, "optB88-vdW": -0.38, "RPBE": -0.4}, {"member": "ZrSi₂(021)", "note": "SiH3Cl* is taken as it lands from the gas, with no full bond from its Si to the slab. A form with one may be much lower, and may be the one in which it lands on another face.", "rev-vdW-DF2": -1.22, "r²SCAN+rVV10": -1.41, "optB88-vdW": -1.15, "RPBE": -1.06}, {"member": "hexagonal MoSi₂(10-11)", "note": "SiH3Cl* is taken as it lands from the gas, with no full bond from its Si to the slab. A form with one may be much lower, and may be the one in which it lands on another face. SiH2Cl* has a pose 0.18 eV lower in rev-vdW-DF2 that counts as broken, though its Si–H distance is only 2.19 Å, so its energy depends on where a bond is taken to end.", "rev-vdW-DF2": -0.93, "r²SCAN+rVV10": -1.04, "optB88-vdW": -0.67, "RPBE": -0.57}, {"member": "tetragonal MoSi₂(110)", "rev-vdW-DF2": 0.14, "r²SCAN+rVV10": 0.14, "optB88-vdW": 0.14, "RPBE": 0.02}, {"member": "tetragonal MoSi₂(112)", "note": "SiH3Cl* is taken as it lands from the gas, with no full bond from its Si to the slab. A form with one may be much lower, and may be the one in which it lands on another face.", "rev-vdW-DF2": -1.08, "r²SCAN+rVV10": -1.24, "optB88-vdW": -1.08, "RPBE": -1.09}, {"member": "tetragonal WSi₂(112)", "note": "SiH3Cl* is taken as it lands from the gas, with no full bond from its Si to the slab. A form with one may be much lower, and may be the one in which it lands on another face.", "rev-vdW-DF2": -1.18, "r²SCAN+rVV10": -1.35, "optB88-vdW": -1.16, "RPBE": -1.19}, {"member": "δ-Ni₂Si(100)", "rev-vdW-DF2": -0.38, "r²SCAN+rVV10": -0.49, "optB88-vdW": -0.24, "RPBE": -0.37}]}, {"quantity": "the barrier, as the rise from the reactants to the highest of them, the top and the products, in eV"}]}